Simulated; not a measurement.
{"formula": "MgAu14Ga", "space_group": "P4/mmm", "property": "electric field gradients and quadrupole couplings", "method": {"name": "r²SCAN", "program": "dft", "known_error": "In our tests on 74 crystals, 83 quadrupole couplings of various elements lay typically 10% from the measured ones, and within 25% four times in five, though small ones can be far off."}, "notes": ["Spin–orbit coupling is left out, which can move the gradients at and beside Au. In our tests it moved some heavy elements' by next to nothing, and Bi's in Bi₂Se₃ by over half."], "caution": "Some of these results are doubtful; see the notes after them.", "values": {"sites": null}, "structure": {"cell": {"a": 5.81, "c": 8.227}, "sites": [["Mg", "1a", 0, 0, 0], ["Au", "1b", 0, 0, 0.5], ["Au", "1d", 0.5, 0.5, 0.5], ["Au", "2e", 0, 0.5, 0.5], ["Au", "2f", 0, 0.5, 0], ["Au", "8r", 0.25, 0.25, 0.2444], ["Ga", "1c", 0.5, 0.5, 0]], "relaxed_in": "r²SCAN", "starting_structure": "a calculated one from the Alexandria database"}, "ground_state": {"method": "r²SCAN", "program": "dft", "energy_above_hull_meV_per_atom": 26, "magnetic_order": "none"}, "notes_on_the_results": {"notes": ["The gradients are for atoms at rest. Vzz is the tensor's principal value of largest size, in 10²¹ V/m², and η its asymmetry. C_Q is the size of eQVzz/h, for ¹⁹⁷Au, which has spin 3/2 and Q = +547 mb (Stone, IAEA, INDC(NDS)-0833, 2021). A site's number counts its element's sites in the structure's order. None is given as a value, since a gradient at Au didn't settle.", "The gradient at Au1 didn't settle, since its Vzz of about +0.53 changes by 0.15 on a coarser mesh of k-points.", "At Au2, Vzz = +2.95 along c and η = 0, so ¹⁹⁷Au has C_Q = 39.0 MHz and its NQR line at 19.5 MHz.", "At Au3, Vzz = −1.62 at right angles to c (towards a neighbouring Au) and η = 0.46, so ¹⁹⁷Au has C_Q = 21.5 MHz and its NQR line at 11.1 MHz. A coarser mesh of k-points changes it by 14%.", "At Au4, Vzz = −11.7 along c and η = 0.17, so ¹⁹⁷Au has C_Q = 155 MHz and its NQR line at 78.0 MHz.", "At Au5, Vzz = −6.13 at right angles to c and η = 0.44, so ¹⁹⁷Au has C_Q = 81.1 MHz and its NQR line at 41.8 MHz.", "By Löwdin's projections, Au2's d orbitals hold 9.80 electrons, and dxy + dx²−y² − (dxz + dyz)/2 − dz² is 0.00, with z along the axis of Vzz; Au4's d orbitals hold 9.75 electrons, and dxy + dx²−y² − (dxz + dyz)/2 − dz² is −0.01, with z along the axis of Vzz; Au5's d orbitals hold 9.76 electrons, and dxy + dx²−y² − (dxz + dyz)/2 − dz² is 0.00, with z along the axis of Vzz. These counts move charge from anions to cations, so they compare only between sites with like neighbours, and to about 0.03 electron. A positive imbalance makes Vzz more positive, but uneven p orbitals, which aren't counted, often outweigh it.", "Vzz at other sites: Mg −0.18, Ga −0.30.", "At another element's site that isn't called unsure, a coarser mesh of k-points may change the gradient by up to a quarter, or by 0.04 × 10²¹ V/m² where it is small."]}, "run_times": {"this_property": ["r²SCAN single point with electric field gradients (16 atoms, 640 k-points, 800 eV cutoff): 72 s on 16 vCPUs (Intel Xeon).", "r²SCAN single point with electric field gradients (16 atoms, 360 k-points, 800 eV cutoff): 85 s on 4 vCPUs (Intel Xeon).", "r²SCAN single point (16 atoms, 768 k-points): 47 s on 16 vCPUs (Intel Xeon).", "Together these used 37 vCPU-minutes."]}}